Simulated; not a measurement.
{"formula": "LaIr2Al5", "space_group": "Immm", "property": "orbital make-up of the electronic states", "method": {"name": "r²SCAN, with Löwdin's projections of the states", "program": "our DFT code", "known_error": "In our tests on 61 crystals, our DFT code and VASP agreed within 0.05 eV on a centre and 1 point on a share nine times in ten, but another choice of orbitals often changes a share by 10 to 60% of itself, and typically moves a centre by 0.1 eV, or by 0.3 for an early metal's d and 0.7 for a metal's p."}, "notes": ["Our DFT code projects the states on free atoms' orbitals, made orthogonal by Löwdin's method, and our own script averages over energy, so counts and shares are approximate.", "A shell's centre is the mean energy of the middle 80% of its filled states, over all its element's atoms, and its marks are the means around their 10% and 90% points. Its count includes its share of the bonds, so a formally empty shell has one too.", "Energies are from the Fermi level, and states are counted down to −12 eV, or −17 for La 5d and Al 3p. A shell may have gaps between its marks, so its centre is a mean and needn't be a level. Weight in a distant band can pull a mark far out, and the centre too.", "Densities of states are of both spins, and are converged to about 5%, except beside narrow peaks and in dips. Those at the Fermi level are averaged over about 0.1 eV, so beside a steep edge they take in its tail.", "The rest of the states lies in shells that aren't named, such as most elements' outer s, or in no orbital, as between the atoms. Most metals' empty p shells aren't projected on, so their neighbours' counts and shares take in part of that weight.", "The d shell of La is wide enough to take in part of the neighbours' states, so its weight in the filled states and at the Fermi level can be too high.", "The f shell of La is empty in the free atom, so its count is mixed in from other states, and its weight in the filled states and at the Fermi level depends much on the projection.", "These states are calculated without spin–orbit coupling, which would split Ir 5d."], "values": {"filled_shells": {"La 5d": {"electrons_per_atom": 2.1, "centre_eV": -2.4, "lower_mark_eV": -6.0, "upper_mark_eV": -0.4}, "La 4f": {"electrons_per_atom": 0.2, "centre_eV": -1.54, "lower_mark_eV": -4.4, "upper_mark_eV": -0.2}, "Ir 5d": {"electrons_per_atom": 8.2, "centre_eV": -3.25, "lower_mark_eV": -5.0, "upper_mark_eV": -1.3}, "Al 3p": {"electrons_per_atom": 2.1, "centre_eV": -3.57, "lower_mark_eV": -7.5, "upper_mark_eV": -0.6}}, "states_at_the_fermi_level_per_eV_per_atom": 0.42, "mean_states_per_eV_per_atom_in_ranges_from_the_fermi_level": {"−1.5 to 0 eV": 0.51, "−0.3 to 0 eV": 0.43, "0 to 0.3 eV": 0.37, "0 to 1.5 eV": 0.32}, "shares_at_the_fermi_level_percent": {"Al 3p": 44, "Ir 5d": 25, "La 5d": 15, "La 4f": 3, "the rest": 13}, "states_at_the_fermi_level_per_eV_per_atom_of_its_element": {"La 5d": 0.49, "La 4f": 0.11, "Ir 5d": 0.41, "Al 3p": 0.3}}, "structure": {"cell": {"a": 4.094, "b": 7.296, "c": 9.926}, "sites": [["La", "2a", 0, 0, 0], ["Ir", "4j", 0.5, 0, 0.2613], ["Al", "2d", 0.5, 0, 0.5], ["Al", "8l", 0, 0.1878, 0.339]], "relaxed_in": "r²SCAN", "starting_structure": "a calculated one from the Open Quantum Materials Database"}, "ground_state": {"method": "r²SCAN", "program": "our DFT code", "energy_above_hull_meV_per_atom": 45, "magnetic_order": "none"}, "notes_on_the_results": {"notes": ["Within 1.5 eV of the Fermi level the density of states, per eV and atom and averaged over about 0.1 eV, is highest (0.63) at −0.70 eV. Within 1.5 eV of the Fermi level it is lowest (0.26) at +1.45 eV."]}, "run_times": {"this_property": ["Our DFT code, r²SCAN single point with density of states (8 atoms, 10×10×10 k-mesh, 18×18×18 k-mesh for the density of states): 41 s on 16 vCPUs (AMD EPYC)."]}}